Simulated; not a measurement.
{"formula": "GeO2", "space_group": "C2/c", "property": "effective masses", "method": {"name": "r²SCAN without spin–orbit coupling or phonons, as the bare bands' conductivity masses, averaged over each edge's carriers at 300 K", "program": "The DFT code and BoltzTraP2 26.3.1", "known_error": "We have no test on bands as narrow as its holes', whose masses depend strongly on the functional, and whose real carriers often hop as small polarons, while in our tests the electrons' masses of 12 semiconductors were 8% off HSE06's."}, "notes": ["A carrier's mass is the harmonic mean over directions.", "The distance to the next band is the least at one k-point, among the states within 0.1 eV of the edge.", "Coordinates of k are in the reciprocal axes of the conventional cell.", "The remaining notes are on the crystal's structure and ground state.", "The gap in r²SCAN is typically 20 to 30% too narrow, by our tests."], "structure": {"cell": {"a": 7.394, "b": 13.134, "c": 7.362, "beta": 118.06}, "sites": [["Ge", "8f", 0.1822, 0.1379, 0.0685], ["Ge", "8f", 0.2132, 0.4094, 0.4523], ["O", "4c", 0.25, 0.25, 0], ["O", "4e", 0, 0.3542, 0.25], ["O", "8f", 0.0758, 0.1095, 0.5907], ["O", "8f", 0.1753, 0.4597, 0.9668], ["O", "8f", 0.2445, 0.1548, 0.3258]], "relaxed_in": "r²SCAN", "starting_structure": "a calculated one from the Alexandria database"}, "values": {"electron_mass_mₑ": 0.38, "electron_masses_by_direction_mₑ": {"at 4° from the normal to the ab plane": 0.36, "along b": 0.38, "at 4° from a": 0.39}, "electron_density_of_states_mass_mₑ": 0.37, "effective_density_of_conduction_states_at_300_K_per_cm3": 5.7e+18, "conduction_bottom_at": "Γ", "distance_to_the_next_conduction_band_eV": 2.35, "hole_mass_mₑ": 6.3, "hole_masses_by_direction_mₑ": {"at 2° from [10−1]": 4.3, "at 2° from [101]": 5.4, "along b": 16}, "hole_density_of_states_mass_mₑ": 8.3, "effective_density_of_valence_states_at_300_K_per_cm3": 6e+20, "valence_top_at": "near k = (0.56, 0.04, −0.01)", "distance_to_the_next_valence_band_eV": 0.0}, "ground_state": {"method": "r²SCAN", "program": "dft", "energy_above_hull_meV_per_atom": 89, "magnetic_order": "none"}, "notes_on_the_results": {"notes": ["The remaining notes are on the crystal's structure and ground state.", "The crystal lies 89 meV per atom above another structure of this formula, one from the Materials Project in space group P4_2/mnm."]}, "run_times": {"this_property": ["r²SCAN single point with band energies, 6 runs (24 atoms, 3×3×3 k-mesh): from 6 s (bands at 63 k-points) to 35 s (bands at 320 k-points) on 16 vCPUs, summing to 1.9 min.", "r²SCAN single point with band energies (24 atoms, 3×3×3 k-mesh, bands at 1 k-point): 11 s on 4 vCPUs (Intel Xeon).", "BoltzTraP2, band interpolation and Boltzmann transport (24 atoms, 12 bands, 486 irreducible k-points): 27 s on 4 vCPUs (Intel Xeon).", "Together these used 32 vCPU-minutes."]}}